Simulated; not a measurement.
{"formula": "La4SnTe2S", "space_group": "Imma", "property": "Bader charges", "method": {"name": "r²SCAN+rVV10, with Bader's analysis of the density", "program": "our DFT code", "known_error": "In our tests on over 100 crystals, our DFT code's and VASP's mean charges of an element differed by 0.01 e in the median, and by about 0.3 e at most, in perchlorates, where our DFT code's match a calculation with all the electrons."}, "notes": ["A Bader charge is not an oxidation state: in a salt it's usually smaller, and in an alloy it also counts how the atoms share the space.", "Our own script averages the atoms' charges, and gives any maximum of the density on a bond between two like atoms of a non-metal or metalloid to those atoms.", "Electrons between the atoms, as in an electride, count as an atom's unless the density has a maximum there.", "The values leave out spin–orbit coupling."], "structure": {"cell": {"a": 8.943, "b": 9.051, "c": 12.716}, "sites": [["La", "8h", 0, 0.0202, 0.7536], ["La", "8i", 0.2443, 0.25, 0.9905], ["Sn", "4a", 0, 0, 0], ["Te", "4b", 0, 0, 0.5], ["Te", "4c", 0.25, 0.25, 0.25], ["S", "4d", 0.25, 0.25, 0.75]], "relaxed_in": "r²SCAN+rVV10", "starting_structure": "a calculated one from the Alexandria database"}, "values": {"mean_charges_e": {"La": 1.53, "Sn": -1.81, "Te": -1.39, "S": -1.55}, "mean_basin_volumes_Å3": {"La": 24.5, "Sn": 42.4, "Te": 42.6, "S": 31.5}}, "ground_state": {"method": "r²SCAN+rVV10", "program": "our DFT code", "energy_above_hull_meV_per_atom": 49, "magnetic_order": "none"}, "run_times": {"this_property": ["Our DFT code, r²SCAN+rVV10 single point with Bader charges (16 atoms, 192 k-points): 57 s on 16 vCPUs (Intel Xeon)."]}}